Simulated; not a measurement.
{"formula": "LaAuZn4", "space_group": "Cmcm", "property": "plasma frequency and Fermi velocity", "method": {"name": "r²SCAN", "program": "The DFT code and BoltzTraP2 26.3.1", "known_error": "In our tests on 28 metals, its plasma frequencies missed the measured ones by 13% in the median and were mostly too high, most of all in the magnets Fe and FeSn, at 1.7 and 2.6 times the measured."}, "notes": ["BoltzTraP2 interpolated the bands from 1112 irreducible k-points. The sums over the Fermi surface are at 300 K, without spin–orbit coupling. The plasma frequency is Drude's, unscreened. All electrons are taken to have one mean free path λ, which isn't calculated. Correlations that make electrons heavier are left out."], "structure": {"cell": {"a": 4.429, "b": 15.751, "c": 6.606}, "sites": [["La", "4c", 0, 0.3728, 0.25], ["Au", "4c", 0, 0.7291, 0.25], ["Zn", "4a", 0, 0, 0], ["Zn", "4c", 0, 0.5669, 0.25], ["Zn", "8f", 0, 0.1654, 0.0625]], "relaxed_in": "r²SCAN", "starting_structure": "a calculated one from the Alexandria database"}, "values": {"plasma_frequency_eV": 4.15, "rms_fermi_velocity_1e5_m_per_s": 4.79, "resistivity_times_mean_free_path_1e-16_ohm_m2": 15.1, "lowest_plasma_frequency_eV": 3.71, "highest_plasma_frequency_eV": 4.79, "resistivity_times_mean_free_path_along_best_axis_1e-16_ohm_m2": 11.8, "resistivity_times_mean_free_path_along_worst_axis_1e-16_ohm_m2": 19.1}, "ground_state": {"method": "r²SCAN", "program": "dft", "energy_above_hull_meV_per_atom": 108, "magnetic_order": "none"}, "notes_on_the_results": {"notes": ["The plasma frequency is 4.79 eV along a, 3.85 along c and 3.71 along b, with a root mean square of 4.15. On their own k-mesh, these sums have 0.55 states per eV and atom at the Fermi level.", "The resistivity times λ is 11.8 × 10⁻¹⁶ Ω m² along a, 16.3 along c and 19.1 along b, with a harmonic mean of 15.1."]}, "run_times": {"this_property": ["r²SCAN single point with band energies, 7 runs (12 atoms, 200 k-points): from 14 s (bands at 80 k-points) to 55 s (bands at 1,112 k-points) on 16 vCPUs, summing to 3.3 min.", "BoltzTraP2, band interpolation and Boltzmann transport, 4 runs (12 atoms): from 5 s (7 bands, 80 irreducible k-points) to 15 s (8 bands, 1,112 irreducible k-points) on 4 vCPUs (AMD EPYC), summing to 33 s.", "Together these used 55 vCPU-minutes."]}}